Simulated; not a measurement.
{"formula": "Cs2NaScP2", "space_group": "Ibam", "property": "electric field gradients and quadrupole couplings", "method": {"name": "r²SCAN+rVV10", "program": "dft", "known_error": "In our tests on 74 crystals, 83 quadrupole couplings of various elements lay typically 10% from the measured ones, and within 25% four times in five, though small ones can be far off."}, "notes": ["The gradients are for atoms at rest. Vzz is the tensor's principal value of largest size. A coupling is the size of eQVzz/h, for the isotope's tabulated quadrupole moment Q (Stone, IAEA, INDC(NDS)-0833, 2021).", "The remaining notes are on the crystal's structure and ground state.", "The gap in r²SCAN+rVV10 is typically 20 to 30% too narrow, by our tests."], "caution": "Some of these results are doubtful; see the notes after them.", "values": {"sites": {"Cs": {"Vzz_1e21_V_per_m2": -3.29, "asymmetry": 0.05, "isotope": "133Cs", "quadrupole_coupling_size_MHz": 0.273, "highest_NQR_line_MHz": 0.058}, "Na": {"Vzz_1e21_V_per_m2": 1.13, "asymmetry": 0.99, "isotope": "23Na", "quadrupole_coupling_size_MHz": 2.83, "highest_NQR_line_MHz": 1.63}, "Sc": {"Vzz_1e21_V_per_m2": -3.13, "asymmetry": 0.43, "isotope": "45Sc", "quadrupole_coupling_size_MHz": 16.7, "highest_NQR_line_MHz": 3.5}, "P": {"Vzz_1e21_V_per_m2": 2.9, "asymmetry": 0.18}}}, "structure": {"cell": {"a": 6.864, "b": 15.968, "c": 6.73}, "sites": [["Cs", "8j", 0.2123, 0.182, 0], ["Na", "4a", 0, 0, 0.25], ["Sc", "4b", 0.5, 0, 0.25], ["P", "8j", 0.2094, 0.4147, 0]], "relaxed_in": "r²SCAN+rVV10", "starting_structure": "a guess, made by putting other elements into another crystal's structure, and relaxing or resizing it with learned potentials"}, "ground_state": {"method": "r²SCAN+rVV10", "program": "dft", "energy_above_hull_meV_per_atom": 0, "magnetic_order": "none"}, "notes_on_the_results": {"notes": ["Where the asymmetry is near 1, Vzz's sign and axis say little."]}, "run_times": {"this_property": ["r²SCAN+rVV10 single point with electric field gradients (12 atoms, 120 k-points): 31 s on 4 vCPUs (Intel Xeon)."]}}